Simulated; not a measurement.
{"formula": "Ta5S8", "space_group": "C2/m", "property": "plasma frequency and Fermi velocity", "method": {"name": "r²SCAN+rVV10", "program": "The DFT code and BoltzTraP2 26.3.1", "known_error": "In our tests on 28 metals, its plasma frequencies missed the measured ones by 13% in the median and were mostly too high, most of all in the magnets Fe and FeSn, at 1.7 and 2.6 times the measured."}, "notes": ["BoltzTraP2 interpolated the bands from 4996 irreducible k-points. The sums over the Fermi surface are at 300 K, without spin–orbit coupling. The plasma frequency is Drude's, unscreened. All electrons are taken to have one mean free path λ, which isn't calculated. Correlations that make electrons heavier are left out.", "These are the figures of the magnetic order that is given, and can change much with that order."], "caution": "The crystal's structure or ground state is in some doubt; see the notes after the results.", "values": {"plasma_frequency_eV": 2.0, "rms_fermi_velocity_1e5_m_per_s": 3.78, "resistivity_times_mean_free_path_1e-16_ohm_m2": 49.0, "lowest_plasma_frequency_eV": 1.1, "highest_plasma_frequency_eV": 2.36, "resistivity_times_mean_free_path_along_best_axis_1e-16_ohm_m2": 32.0, "resistivity_times_mean_free_path_along_worst_axis_1e-16_ohm_m2": 164}, "structure": {"cell": {"a": 25.487, "b": 3.261, "c": 5.747, "beta": 102.03}, "sites": [["Ta", "2a", 0, 0, 0], ["Ta", "4i", 0.1293, 0, 0.1302], ["Ta", "4i", 0.3717, 0, 0.3631], ["S", "4i", 0.0637, 0, 0.7393], ["S", "4i", 0.1914, 0, 0.8587], ["S", "4i", 0.3093, 0, 0.6411], ["S", "4i", 0.4371, 0, 0.7548]], "relaxed_in": "r²SCAN+rVV10", "starting_structure": "a calculated one from the Materials Project"}, "ground_state": {"method": "r²SCAN+rVV10", "program": "dft", "energy_above_hull_meV_per_atom": 35, "magnetic_order": "antiferromagnetic"}, "notes_on_the_results": {"notes": ["The plasma frequency is 2.36 eV at 3° from c, 2.29 along b and 1.10 at 3° from the normal to the bc plane, with a root mean square of 2.00. On their own k-mesh, these sums have 0.19 states per eV and atom at the Fermi level.", "The resistivity times λ is 32.0 × 10⁻¹⁶ Ω m² at 2° from c, 41.8 along b and 164 at 2° from the normal to the bc plane, with a harmonic mean of 49.0.", "The remaining notes are on the crystal's structure and ground state.", "The crystal lies 35 meV per atom above another structure of this formula, one built by analogy with a form of Nb₄VS₈, in space group P6_3/mmc.", "Only some starts reach its moments, and DFT often gives such a metal moments that the real one lacks, so this one's may not be real.", "Spin–orbit coupling takes the ground state's largest spin moment from 0.18 to 0.12 μB."]}, "run_times": {"this_property": ["r²SCAN+rVV10 single point with band energies, 22 runs (26 atoms, 280 k-points, spin-polarised): from 1.9 min (bands at 85 k-points) to 5.5 min (bands at 320 k-points) on 16 vCPUs (AMD EPYC), summing to 77 min.", "BoltzTraP2, band interpolation and Boltzmann transport, 4 runs (26 atoms, 16 bands): from 3 s (85 irreducible k-points) to 15 s (1,837 irreducible k-points) on 4 vCPUs (AMD EPYC), summing to 28 s.", "BoltzTraP2, band interpolation and Boltzmann transport (26 atoms, 16 bands, 4,996 irreducible k-points): 64 s on 32 vCPUs (AMD EPYC).", "Together these used 21 vCPU-hours."]}}